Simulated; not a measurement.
{"formula": "Cu3SeS2", "space_group": "Cmcm", "property": "plasma frequency and Fermi velocity", "method": {"name": "r²SCAN", "program": "The DFT code and BoltzTraP2 26.3.1", "known_error": "In our tests on 28 metals, its plasma frequencies missed the measured ones by 13% in the median and were mostly too high, most of all in the magnets Fe and FeSn, at 1.7 and 2.6 times the measured."}, "notes": ["BoltzTraP2 interpolated the bands from 1188 irreducible k-points. The sums over the Fermi surface are at 300 K, without spin–orbit coupling. The plasma frequency is Drude's, unscreened. All electrons are taken to have one mean free path λ, which isn't calculated. Correlations that make electrons heavier are left out."], "structure": {"cell": {"a": 3.843, "b": 6.766, "c": 16.58}, "sites": [["Cu", "4c", 0, 0.1086, 0.25], ["Cu", "8f", 0, 0.1595, 0.6014], ["Se", "4c", 0, 0.7791, 0.25], ["S", "8f", 0, 0.4935, 0.5638]], "relaxed_in": "r²SCAN", "starting_structure": "a calculated one from the Open Quantum Materials Database"}, "values": {"plasma_frequency_eV": 3.4, "rms_fermi_velocity_1e5_m_per_s": 5.34, "resistivity_times_mean_free_path_1e-16_ohm_m2": 23.0, "lowest_plasma_frequency_eV": 1.25, "highest_plasma_frequency_eV": 4.08, "resistivity_times_mean_free_path_along_best_axis_1e-16_ohm_m2": 15.9, "resistivity_times_mean_free_path_along_worst_axis_1e-16_ohm_m2": 156}, "ground_state": {"method": "r²SCAN", "program": "dft", "energy_above_hull_meV_per_atom": 68, "magnetic_order": "none"}, "notes_on_the_results": {"notes": ["The plasma frequency is 4.08 eV along a, 4.05 along b and 1.25 along c, with a root mean square of 3.40. On their own k-mesh, these sums have 0.28 states per eV and atom at the Fermi level.", "The resistivity times λ is 15.9 × 10⁻¹⁶ Ω m² along a, 16.3 along b and 156 along c, with a harmonic mean of 23.0."]}, "run_times": {"this_property": ["r²SCAN single point with band energies, 8 runs (12 atoms, 200 k-points): from 7 s (bands at 86 k-points) to 39 s (bands at 320 k-points) on 16 vCPUs, summing to 3.1 min.", "BoltzTraP2, band interpolation and Boltzmann transport, 4 runs (12 atoms, 8 bands): from 5 s (206 irreducible k-points) to 13 s (1,188 irreducible k-points) on 4 vCPUs (AMD EPYC), summing to 30 s.", "Together these used 52 vCPU-minutes."]}}